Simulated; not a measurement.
{"formula": "Ca3Mn2V3O12", "space_group": "Ia-3d", "property": "phonon spectrum", "method": {"name": "harmonic phonons by finite displacements in r²SCAN+U", "program": "Our DFT code for the forces and phonopy 4.13 for the interpolation, with our own scripts for the force constants and sums", "known_error": "In our tests of r²SCAN, 11 of 136 crystals with a measured structure had an imaginary mode, and in 7 crystals whose lowest mode was at 20i to 73i cm⁻¹, VASP's lay within 9 cm⁻¹ of it."}, "notes": ["The force constants are from frozen waves at 2 distinct wavevectors, on a superlattice that is at least 12 Å across.", "The electrons are smeared by 0.15 eV, which weakens any anomaly that comes from the Fermi surface.", "The zone's boundary is listed only where a wave doubles the cell.", "r²SCAN can invent an imaginary mode in a magnetic metal: in our test it gave a stable ferromagnet (hcp Co) a large one, in two programs.", "The k-points can move a metal's low modes far: in our tests a denser mesh raised one by half in one metal, and made a large imaginary one real in another.", "The dispersion's lines are in the reciprocal axes of the conventional cell, and run from Γ up to the wave that doubles the primitive cell. A point with * is interpolated, which is least sure for the lowest branches, and can make a real mode imaginary. Only the lowest and the highest modes are listed, and … stands for the rest.", "A negative frequency is an imaginary one.", "The remaining notes are on the crystal's structure and ground state.", "r²SCAN+U can choose the wrong magnetic order, or give one to a crystal that really has none."], "caution": "Some of these results are doubtful; see the notes after them.", "values": {"has_imaginary_modes": true, "most_imaginary_frequency_cm-1": -449, "most_imaginary_at": "Γ", "highest_frequency_cm-1": 854, "optical_frequencies_at_gamma_cm-1": [-449, -449, -276, -276, -276, -235, -230, -230, -230, -217, -217, 106, 106, 106, 113, 113, 113, 117, 117, 117, 127, 137, 137, 137, 138, 138, 139, 139, 139, 142, 142, 142, 144, 144, 144, 147, 147, 147, 154, 154, 154, 155, 155, 164, 164, 164, 167, 167, 167, 173, 173, 173, 179, 179, 179, 187, 187, 187, 192, 192, 192, 192, 194, 194, 195, 198, 198, 198, 201, 201, 201, 211, 211, 211, 216, 216, 217, 217, 217, 223, 223, 223, 224, 224, 224, 229, 229, 229, 233, 233, 233, 236, 236, 237, 237, 237, 246, 246, 246, 252, 257, 257, 257, 257, 261, 261, 261, 267, 267, 267, 268, 268, 268, 277, 281, 281, 284, 284, 284, 287, 287, 287, 292, 292, 292, 292, 292, 304, 304, 304, 305, 305, 305, 312, 313, 315, 315, 315, 325, 330, 330, 330, 331, 331, 337, 337, 337, 340, 340, 343, 343, 343, 347, 347, 347, 349, 349, 361, 366, 366, 366, 370, 370, 370, 371, 371, 371, 392, 392, 392, 405, 405, 405, 405, 416, 416, 416, 420, 420, 431, 431, 434, 447, 447, 447, 456, 456, 459, 459, 461, 461, 461, 475, 475, 475, 518, 518, 518, 557, 557, 679, 679, 679, 692, 692, 692, 698, 698, 698, 714, 714, 714, 717, 717, 717, 721, 721, 721, 744, 744, 748, 748, 748, 759, 759, 762, 762, 762, 765, 767, 767, 767, 810, 833, 833, 833, 854], "frequencies_at_zone_boundary_cm-1": {"H": [-362, -362, -362, -362, -362, -362, -87, -87, -87, -87, -87, -87, 86, 86, 86, 86, 86, 86, 90, 90, 90, 90, 94, 94, 138, 138, 138, 138, 138, 138, 140, 140, 140, 140, 151, 151, 151, 151, 151, 151, 151, 151, 153, 153, 153, 153, 165, 165, 165, 165, 165, 165, 172, 172, 172, 172, 172, 172, 174, 174, 174, 174, 181, 181, 181, 181, 181, 181, 196, 196, 199, 199, 211, 211, 211, 211, 211, 211, 225, 225, 227, 227, 227, 227, 230, 230, 230, 230, 230, 230, 246, 246, 246, 246, 246, 246, 251, 251, 251, 251, 255, 255, 256, 256, 256, 256, 256, 256, 269, 269, 269, 269, 269, 269, 284, 284, 284, 284, 284, 284, 286, 286, 286, 286, 286, 286, 296, 296, 296, 296, 296, 296, 296, 296, 296, 296, 297, 297, 325, 325, 325, 325, 325, 325, 332, 332, 332, 332, 333, 333, 333, 333, 333, 333, 349, 349, 359, 359, 359, 359, 359, 359, 368, 368, 368, 368, 368, 368, 396, 396, 396, 396, 396, 396, 398, 398, 398, 398, 405, 405, 432, 432, 432, 432, 432, 432, 450, 450, 450, 450, 450, 450, 471, 471, 471, 471, 471, 471, 544, 544, 544, 544, 544, 544, 675, 675, 675, 675, 702, 702, 702, 702, 702, 702, 717, 717, 717, 717, 726, 726, 726, 726, 726, 726, 742, 742, 775, 775, 775, 775, 775, 775, 776, 776, 823, 823, 823, 823, 823, 823]}, "dispersion_cm-1": {"(ζ, 0, 0)": {"ζ = 0": [-449, -449, -276, -276, -276, -235, -230, -230, -230, -217, -217, 0, 0, 0, 106, 106, 106, 113, 113, 113, 117, 117, 117, 127, 137, 137, 137, 138, 138, 139, 139, 139, 142, 142, 142, 144, 144, 144, "…", 765, 767, 767, 767, 810, 833, 833, 833, 854], "ζ = 1/2*": [-419, -377, -337, -330, -330, -296, -235, -161, -158, -158, -133, 46, 46, 86, 95, 99, 99, 103, 104, 104, "…", 813, 814, 826, 828, 828, 845], "ζ = 1": [-362, -362, -362, -362, -362, -362, -87, -87, -87, -87, -87, -87, 86, 86, 86, 86, 86, 86, 90, 90, 90, 90, 94, 94, 138, 138, 138, 138, 138, 138, 140, 140, 140, 140, 151, 151, 151, 151, 151, 151, 151, 151, 153, 153, 153, 153, 165, 165, 165, 165, 165, 165, 172, 172, 172, 172, 172, 172, 174, 174, 174, 174, 181, 181, 181, 181, 181, 181, 196, 196, "…", 726, 726, 726, 726, 726, 726, 742, 742, 775, 775, 775, 775, 775, 775, 776, 776, 823, 823, 823, 823, 823, 823]}, "(ζ, ζ, 0)": {"ζ = 0": [-449, -449, -276, -276, -276, -235, -230, -230, -230, -217, -217, 0, 0, 0, 106, 106, 106, 113, 113, 113, 117, 117, 117, 127, 137, 137, 137, 138, 138, 139, 139, 139, 142, 142, 142, 144, 144, 144, "…", 765, 767, 767, 767, 810, 833, 833, 833, 854], "ζ = 1/4*": [-427, -415, -319, -308, -302, -268, -233, -232, -193, -179, -135, 33, 39, 62, 95, "…", 811, 828, 831, 831, 850], "ζ = 1/2*": [-373, -373, -344, -344, -317, -317, -240, -240, -164, -164, 64, 64, 80, 80, 101, 101, 102, 102, 111, 111, 117, 117, 118, 118, 128, 128, 129, 129, 134, 134, "…", 777, 777, 781, 781, 818, 818, 825, 825, 837, 837]}, "(ζ, ζ, ζ)": {"ζ = 0": [-449, -449, -276, -276, -276, -235, -230, -230, -230, -217, -217, 0, 0, 0, 106, 106, 106, 113, 113, 113, 117, 117, 117, 127, 137, 137, 137, 138, 138, 139, 139, 139, 142, 142, 142, 144, 144, 144, "…", 765, 767, 767, 767, 810, 833, 833, 833, 854], "ζ = 1/2*": [-332, -332, -332, -332, -321, -321, -321, -321, 34, 34, 34, 34, 85, 85, 85, 85, 90, 90, 90, 90, 127, 127, 127, 127, 130, 130, 130, 130, 134, 134, 134, 134, 143, 143, 143, 143, 154, 154, 154, 154, 157, 157, 157, 157, 166, 166, 166, 166, 166, 166, 166, 166, 168, 168, 168, 168, 177, 177, 177, 177, "…", 744, 744, 744, 744, 745, 745, 745, 745, 751, 751, 751, 751, 807, 807, 807, 807, 832, 832, 832, 832], "ζ = 1": [-362, -362, -362, -362, -362, -362, -87, -87, -87, -87, -87, -87, 86, 86, 86, 86, 86, 86, 90, 90, 90, 90, 94, 94, 138, 138, 138, 138, 138, 138, 140, 140, 140, 140, 151, 151, 151, 151, 151, 151, 151, 151, 153, 153, 153, 153, 165, 165, 165, 165, 165, 165, 172, 172, 172, 172, 172, 172, 174, 174, 174, 174, 181, 181, 181, 181, 181, 181, 196, 196, "…", 726, 726, 726, 726, 726, 726, 742, 742, 775, 775, 775, 775, 775, 775, 776, 776, 823, 823, 823, 823, 823, 823]}}, "density_of_states": {"bin_width_cm-1": 50, "percent_of_modes": [0, 2, 9, 13, 13, 14, 9, 8, 6, 4, 1, 1, 0, 3, 7, 3, 2, 0], "percent_imaginary": 4.4}, "mean_frequency_cm-1": null, "zero_point_energy_meV_per_atom": null, "vibrational_entropy_J_per_K_mol_atoms": null, "isochoric_heat_capacity_J_per_K_mol_atoms": null}, "structure": {"cell": {"a": 12.525}, "sites": [["Ca", "24c", 0.125, 0, 0.25], ["Mn", "16a", 0, 0, 0], ["V", "24d", 0.375, 0, 0.25], ["O", "96h", 0.0359, 0.0549, 0.6574]], "relaxed_in": "r²SCAN+U (U = 1.7 eV on Mn and 1 eV on V)", "starting_structure": "a guess, made by putting other elements into another crystal's structure, and relaxing or resizing it with learned potentials"}, "ground_state": {"method": "r²SCAN+U", "program": "our DFT code", "energy_above_hull_meV_per_atom": 0, "magnetic_order": "ferromagnetic", "kind_of_order_is_decided_in_this_method": false}, "notes_on_the_results": {"notes": ["The imaginary modes weren't calculated again with more k-points, although too few can make one where the bands are steep.", "There are imaginary modes at 2 of the 2 wavevectors that were calculated. The lowest calculated mode is 449i cm⁻¹ at Γ. It has 100% of its kinetic energy on O. O moves furthest. So the crystal, as calculated, would distort at 0 K.", "The sums over the modes don't count as values, since they need every mode to be real. With every imaginary mode, which is 4.4% of all, taken as a real one of the same size, the sums over the zone give a mean frequency of 343 cm⁻¹, a zero-point energy of 63.7 meV per atom, and at 298 K an entropy of 19.6 and a heat capacity of 19.5 J/(K·mol of atoms).", "It's calculated as a metal, without LO–TO splitting, so if the real crystal has a gap, the top of each band of modes may be too low.", "The forces are those of its calculated ferromagnetic order at 0 K.", "The remaining notes are on the crystal's structure and ground state.", "The magnetic order is undecided, since a search that included doubled cells couldn't be completed, and an order in one may lie lower.", "The V ions lie on a symmetry axis and, by a rough count from the net moment, may have their d level partly filled. Uniform strains that split it led to no clearly lower state, but no run started from a Jahn–Teller distortion that alternates from ion to ion. So r²SCAN+U could have missed a gap that needs such a distortion, or an order of the orbitals or charges.", "The ground state's Fermi level lies about 0.2 eV above a gap of about 1.2 eV, with 4 electrons between them for every 80 atoms.", "The crystal comes out as a metal with its U, which suits insulators: a U favours moments, and an order of charges or orbitals that would open a gap can be missed."]}, "run_times": {"this_property": ["Our DFT code, r²SCAN+U single point, 14 runs (80 atoms, spin-polarised): from 30 s (32 k-points, light settings) to 23 min (54 k-points) on 16 vCPUs, summing to 3.3 h.", "Our DFT code, r²SCAN+U single point, 6 runs (160 atoms, 3×3×3 k-mesh, spin-polarised): 21 to 25 min each on 32 vCPUs, summing to 2.2 h.", "phonopy, phonon spectrum and thermal properties from given force constants (80 atoms): 3 s on 4 vCPUs (Intel Xeon).", "phonopy, phonon density of states from given force constants (80 atoms): 2 s on 4 vCPUs (Intel Xeon).", "phonopy, phonon dispersion from given force constants (80 atoms): 2 s on 4 vCPUs (Intel Xeon).", "Together these used 125 vCPU-hours."]}}